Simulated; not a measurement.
{"formula": "RbPbF3", "space_group": "Pm-3m", "property": "large polarons", "method": {"name": "r²SCAN, by Fröhlich's model and Feynman's solution of it, from the band masses, the Born charges and the vibrations at Γ", "program": "dft", "known_error": "In our tests on six simple semiconductors and halides, the electrons' coupling lay within 20% of the value that follows from measurements in five (listed by Devreese, arXiv:cond-mat/0004497) and was half of it in CuCl (whose measured phonon we took from memory), and holes, edges of d or f bands and compounds of Pb, Bi or Po weren't tested."}, "notes": ["Spin–orbit coupling is left out. Where an edge is made of the levels of Pb, other than s levels, it can change that carrier's mass severalfold, and the other values change with the mass.", "Masses are in electron masses, at the polar phonons' energy from each band edge, and α is the Fröhlich coupling. The model leaves out short-range forces, which can trap a carrier whatever its α.", "The remaining notes are on the crystal's structure and ground state.", "A real form can lie above another if it is made at high pressure or temperature. DFT can also misrank two forms, as r²SCAN puts rutile above anatase, and hcp Co above bcc.", "Without spin–orbit coupling, the gap in r²SCAN of a halide of Tl or Pb is typically about 10% too narrow.", "With spin–orbit coupling a gap in r²SCAN is usually too narrow, so it needn't be nearer the real one than the gap without."], "caution": "Some of these results are doubtful; see the notes after them.", "values": {"electron_frohlich_coupling": null, "electron_polaron_binding_meV": null, "electron_polaron_mass_m_e": null, "hole_frohlich_coupling": null, "hole_polaron_binding_meV": null, "hole_polaron_mass_m_e": null, "mean_longitudinal_polar_phonon_meV": null}, "structure": {"cell": {"a": 4.797}, "sites": [["Rb", "1a", 0, 0, 0], ["Pb", "1b", 0.5, 0.5, 0.5], ["F", "3c", 0, 0.5, 0.5]], "relaxed_in": "r²SCAN", "starting_structure": "a calculated one from the Materials Project"}, "ground_state": {"method": "r²SCAN", "program": "dft", "energy_above_hull_meV_per_atom": 68, "magnetic_order": "none"}, "notes_on_the_results": {"notes": ["A vibration at Γ is imaginary, at 93i cm⁻¹, so the crystal would distort. That vibration's kinetic energy is 85% F and 15% Rb.", "ε∞ is 2.69. What follows is for the undistorted crystal, and leaves out any vibration that stays imaginary with the long wave's own field. By the others, 1/ε∞ − 1/ε₀, as a mean over directions, is 0.314. The longitudinal polar modes that screen most lie at about 46 meV. Of all this, only ε∞ counts as a value.", "Electrons, at X: the conductivity mass is 0.71, and α uses ⟨√m⟩² = 0.80. Summed over the polar modes, α is 5.46, and with a mean phonon of 39 meV the length √(ħ/2mω) is 11.1 Å. The polaron is bound by 228 meV, and its mass is 6.0. With the band's anisotropy, the coupling is taken to add to the polaron's mass as α = 6.31 would in a round band. By direction and band, the masses run from about 0.37 to 1.3 or more, so one mass stands for them only roughly. The polaron's mass is unsure, since at so strong a coupling it rises steeply with any error in α, and the carrier may trap itself. None of these numbers for the electrons counts as a value, since the crystal would distort, and since in r²SCAN another valley at R, or a flat stretch of the band, lies within 0.05 eV of their edge, and the model leaves that out.", "Holes, at R: the conductivity mass is 0.36, and α uses ⟨√m⟩² = 0.36. Summed over the polar modes, α is 3.66, and with a mean phonon of 39 meV the length √(ħ/2mω) is 16.6 Å. The polaron is bound by 149 meV, and its mass is 0.82. None of these numbers for the holes counts as a value, since the crystal would distort.", "The remaining notes are on the crystal's structure and ground state.", "The crystal lies 68 meV per atom above another structure of this formula, one built by analogy with a form of CsSnF₃, in space group Pnma."]}, "run_times": {"this_property": ["r²SCAN DFPT Γ-point phonons, permittivity and Born charges with their ground state (5 atoms, 5×5×5 k-mesh, further k-points of its own for the field's response): 27 s on 4 vCPUs (AMD EPYC).", "r²SCAN single point with band energies, 4 runs (5 atoms, 5×5×5 k-mesh): from 4 s to 5 s (both of those: bands at 9 k-points) on 4 vCPUs (AMD EPYC), summing to 19 s.", "Together these used 3.1 vCPU-minutes."]}}